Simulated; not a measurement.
{"formula": "Ca2Ni4ZnGa3", "space_group": "P-4m2", "property": "electric field gradients and quadrupole couplings", "method": {"name": "r²SCAN", "program": "our DFT code", "known_error": "In our tests on 74 crystals, none a known magnet or with a U, 83 quadrupole couplings lay typically 10% from the measured ones, but small ones can be far off, and in four salts with nearly degenerate d orbitals Fe's Mössbauer splittings were mostly 1.6 to 3 times too large."}, "notes": ["The gradients are for atoms at rest. Vzz is the tensor's principal value of largest size. A coupling is the size of eQVzz/h, for the isotope's tabulated quadrupole moment Q (Stone, IAEA, INDC(NDS)-0833, 2021). A site's number counts its element's sites in the structure's order.", "The gradients are those of the magnetic state, whose order, uneven filling of the orbitals or slight distortion can give a site a gradient or an asymmetry that the structure's symmetry forbids. Where it makes a site's atoms differ, the largest is given. An NQR line leaves out the hyperfine field of that order, which would split it."], "caution": "Some of these results are doubtful; see the notes after them.", "values": {"sites": {"Ca": {"Vzz_1e21_V_per_m2": 0.7, "asymmetry": 0.29, "isotope": "43Ca", "quadrupole_coupling_size_MHz": 0.686, "highest_NQR_line_MHz": 0.146}, "Ni1": {"Vzz_1e21_V_per_m2": -0.43, "asymmetry": 0.0, "isotope": "61Ni", "quadrupole_coupling_size_MHz": 1.7, "highest_NQR_line_MHz": 0.849}, "Ni2": {"Vzz_1e21_V_per_m2": -0.49, "asymmetry": 0.0, "isotope": "61Ni", "quadrupole_coupling_size_MHz": 1.93, "highest_NQR_line_MHz": 0.966}, "Ni3": {"Vzz_1e21_V_per_m2": 0.32, "asymmetry": 0.54, "isotope": "61Ni", "quadrupole_coupling_size_MHz": 1.24, "highest_NQR_line_MHz": 0.651}, "Zn": {"Vzz_1e21_V_per_m2": 1.73, "asymmetry": 0.0, "isotope": "67Zn", "quadrupole_coupling_size_MHz": 5.1, "highest_NQR_line_MHz": 1.53}, "Ga1": {"Vzz_1e21_V_per_m2": -1.22, "asymmetry": 0.0, "Vzz_axis": "along c", "isotope": "69Ga", "quadrupole_coupling_size_MHz": 5.05, "highest_NQR_line_MHz": 2.52}, "Ga2": {"Vzz_1e21_V_per_m2": -2.28, "asymmetry": 0.09, "Vzz_axis": "along c (towards a neighbouring Ni)", "isotope": "69Ga", "quadrupole_coupling_size_MHz": 9.42, "highest_NQR_line_MHz": 4.71}}}, "structure": {"cell": {"a": 4.1, "c": 9.723}, "sites": [["Ca", "2g", 0, 0.5, 0.2467], ["Ni", "1a", 0, 0, 0], ["Ni", "1b", 0.5, 0.5, 0], ["Ni", "2g", 0, 0.5, 0.6321], ["Zn", "1c", 0.5, 0.5, 0.5], ["Ga", "1d", 0, 0, 0.5], ["Ga", "2g", 0, 0.5, 0.8761]], "relaxed_in": "r²SCAN", "starting_structure": "a calculated one from the Alexandria database"}, "ground_state": {"method": "r²SCAN", "program": "our DFT code", "energy_above_hull_meV_per_atom": 62, "magnetic_order": "ferromagnetic", "kind_of_order_is_decided_in_this_method": false}, "notes_on_the_results": {"notes": ["By Löwdin's projections, Ga1's p orbital along the axis of Vzz holds 0.90 electrons, and the two across it 0.93 each on average; Ga2's p orbital along the axis of Vzz holds 0.91 electrons, and the two across it 0.87 each on average. These counts move charge from anions to cations, so they compare only between sites with like neighbours, and to about 0.03 electron. In our tests an imbalance of under 0.2 electron followed the gradient poorly.", "The gradient at Ni1, Ni2 and Ni3 is less sure than the known error says. In our repeats of gradients over 0.3 × 10²¹ V/m² that passed our other checks, our DFT code's and VASP's sizes differed by over a quarter at 17 of 48 sites of Ni and 12 of 44 of Ir, against 4% of all others.", "At Ca, Ni1, Ni2, Ni3 and Zn, a coarser mesh of k-points may change the gradient by up to a quarter, or by 0.04 × 10²¹ V/m² where it is small.", "The remaining notes are on the crystal's structure and ground state.", "The magnetic order is undecided, since the lowest states are too close to rank with confidence. DFT often gives a metal weak moments that the real one lacks, so this one's may not be real."]}, "run_times": {"this_property": ["Our DFT code, r²SCAN single point with electric field gradients, 2 runs (10 atoms, spin-polarised): 82 s (1,152 k-points) and 2.6 min (2,352 k-points) on 16 vCPUs (AMD EPYC).", "Our DFT code, r²SCAN single point (10 atoms, 576 k-points, spin-polarised): 63 s on 16 vCPUs (AMD EPYC).", "Together these used 80 vCPU-minutes."]}}